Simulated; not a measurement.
{"formula": "LuIn(BO3)2", "space_group": "R-3", "property": "band gap", "method": {"name": "HSE06, without phonons or spin–orbit coupling, but for the values that name the coupling", "program": "dft", "known_error": "In our tests on crystals other than halides to which it gave 4 to 6 eV, HSE06 missed 14 measured band gaps by 0.4 eV on average, nearly always too narrow, and 28 edges of absorption by as much, either way."}, "notes": ["Coordinates of k are in the reciprocal axes of the conventional cell."], "structure": {"cell": {"a": 4.876, "c": 15.858}, "sites": [["Lu", "3a", 0, 0, 0], ["In", "3b", 0, 0, 0.5], ["B", "6c", 0, 0, 0.2466], ["O", "18f", -0.004, 0.2805, 0.7519]], "relaxed_in": "r²SCAN", "starting_structure": "a calculated one, made by putting other elements into a structure from the Materials Project or the Crystallography Open Database and relaxing it with the learned potential PET-OMat"}, "values": {"band_gap_eV": 5.7, "gap_type": "indirect", "valence_top_at": "zone-boundary point k = (0.5, 0, 0.5)", "conduction_bottom_at": "Γ", "least_direct_gap_eV": 6.14, "least_direct_gap_at": "Γ", "band_gap_with_spin_orbit_eV": 5.67}, "ground_state": {"method": "r²SCAN", "program": "dft", "energy_above_hull_meV_per_atom": 6, "band_gap_eV": 4.5, "magnetic_order": "none"}, "notes_on_the_results": {"notes": ["The gap with spin–orbit coupling is HSE06's, less the 0.03 eV that the coupling takes from the gap in r²SCAN on this structure."]}, "run_times": {"this_property": ["HSE06 single point (10 atoms, 4×4×4 k-mesh): 10 s on 16 vCPUs (AMD EPYC).", "r²SCAN+SOC single point with band energies (10 atoms, 98 k-points, with a search for the band edges over many further k-points): 6 s on 16 vCPUs (AMD EPYC).", "Together these used 4.3 vCPU-minutes.", "Of these, the runs added for a study of the band edges with spin–orbit coupling (methods run: r²SCAN+SOC) used 96 vCPU-seconds.", "A calculation may also rest on runs that weren't added for it."]}}